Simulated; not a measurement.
{"formula": "Zr2Te3", "space_group": "R-3", "property": "pair of antisites", "of": {"defect": "Te and Zr on each other's sites", "charge": 0}, "method": {"name": "r²SCAN+rVV10 supercell, relaxed in a fixed cell", "program": "dft", "known_error": "It wasn't checked against measurement; in our tests larger cells changed it by up to 0.52 eV, and may change it by more where the two atoms aren't neighbours or leave their sites."}, "notes": ["Two nearby atoms of unlike elements, from among Te and Zr, were exchanged in a supercell of 50 atoms that repeats every 10.5 Å, and all atoms were relaxed in the fixed cell.", "An element's sites are numbered in the order in which the structure lists them.", "The values leave out spin–orbit coupling."], "structure": {"cell": {"a": 6.984, "c": 20.132}, "sites": [["Zr", "3a", 0, 0, 0], ["Zr", "3b", 0, 0, 0.5], ["Zr", "6c", 0, 0, 0.1608], ["Te", "18f", 0.0024, 0.3486, 0.9214]], "relaxed_in": "r²SCAN+rVV10", "starting_structure": "a calculated one from the Materials Project"}, "values": {"energy_to_exchange_two_nearby_atoms_eV": 6.35}, "ground_state": {"method": "r²SCAN+rVV10", "program": "dft", "energy_above_hull_meV_per_atom": 2, "magnetic_order": "none"}, "notes_on_the_results": {"notes": ["The cheapest pair that stays exchanged is Te–Zr3 (5.08 Å), whose exchange takes 6.35 eV.", "The mean distance to the atoms that were nearest to each site goes from 2.92 to 3.25 Å with Zr on Te's site (4 Zr, which end at 2.92 to 3.95 Å) and from 2.99 to 3.30 Å with Te on Zr3's site (1 Zr and 6 Te, which end at 2.93 to 3.79 Å). Those atoms are each site's nearest before the swap, and needn't be so afterwards. The distances that shorten by 0.4 Å or more, to under 3.6 Å, are 3 Te–Zr from 4.02 to 2.91 Å, 1 Te–Zr from 3.81 to 2.90 Å, 1 Te–Zr from 3.99 to 3.09 Å, 1 Te–Zr from 3.97 to 3.49 Å, 1 Te–Te from 3.81 to 3.36 Å and 1 Te–Te from 3.99 to 3.52 Å. In all, 3 Te and 1 Zr move by 0.6 to 1.2 Å.", "It has a moment of 0.71 μB.", "A learned potential (PET-OMat) gave DFT its first guesses. It also pushed the atoms around this pair to look for other minima, and the lowest that it reached in that way led DFT to the form that counts. Also relaxed: Te–Zr3 (5.40 Å), 0.02 eV higher; Te–Zr3 (4.85 Å), 0.07 eV higher; Te–Zr3 (5.55 Å), 0.19 eV higher; Te–Zr2 (5.43 Å), 0.78 eV higher; Te–Zr1 (4.82 Å), 0.81 eV higher; Te–Zr3 (5.08 Å) from its first guess, 0.87 eV higher; Te–Zr2 (5.02 Å), 1.04 eV higher. Part of that comparison is only on the relaxation's coarser k-points. Te–Zr2 (2.90 Å), Te–Zr3 (2.95 Å), Te–Zr1 (2.90 Å) and Te–Zr3 (2.94 Å) don't count, since on relaxing one of the two atoms goes back to its own site. But the exchange of Te–Zr2 (2.90 Å) then leaves another defect, with an atom of Zr 3.4 Å from the nearest Zr site. That takes only about 1.3 eV, on the relaxation's k-points and with no further check, so the crystal may disorder more easily than its swap suggests."]}, "run_times": {"this_property": ["The learned potential PET-OMat, relaxations of a supercell with an antisite pair, 2 runs (50 atoms): 21 s (4 defect positions) and 75 s (7 defect positions) on 16 vCPUs.", "r²SCAN+rVV10 relaxation in a fixed cell, 7 runs (50 atoms, 12 k-points): from 5 s (5 steps) to 12 s (spin-polarised, 8 steps) on one H100 GPU, summing to 61 s.", "r²SCAN+rVV10 relaxation in a fixed cell, 14 runs (50 atoms, 12 k-points): from 53 s (7 steps) to 7.5 min (12 steps) on 16 vCPUs, summing to 39 min.", "r²SCAN+rVV10 single point, 16 runs: from 25 s (10 atoms, 60 k-points) to 23 min (50 atoms, 12 k-points, spin-polarised) on 4 vCPUs (Intel Xeon), summing to 2.5 h.", "r²SCAN+rVV10 single point, 6 runs (50 atoms, spin-polarised): from 77 s (12 k-points) to 14 min (120 k-points) on 16 vCPUs, summing to 33 min.", "r²SCAN+rVV10 single point, 2 runs (50 atoms, spin-polarised): 6 s (12 k-points) and 24 s (120 k-points) on one H100 GPU.", "Together these used 30 vCPU-hours and 90 s of an H100.", "Its runs, timed or not, include those on the perfect crystal."]}}